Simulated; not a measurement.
{"material": "amorphous In₆₃Sn₃₇ oxide", "family": "amorphous oxide semiconductors", "design": {"base": "Sn", "second": "In", "second_percent": 63, "third": null, "third_percent": 0, "fourth": null, "fourth_percent": 0}, "nominal_atomic_percent": {"In": 23.46, "O": 62.76, "Sn": 13.78}, "method": "One cell of this glass, which learned potentials quenched from the melt and DFT then relaxed. One cell's values scatter about the glass's. Springs kept the hot anions from pairing. So fast a quench leaves more disorder than a real glass has, and the composition may really crystallise or unmix. VASP then calculated the cells in r²SCAN+rVV10 at one k-point, without spin. A cell counts as relaxed if no force is over 0.15 eV/Å. A learned potential proposes how the ions follow a strain or a field, and directions in which it slides are pinned. That can leave one cell's modulus a fifth too high. The moduli are Voigt's averages, an upper bound. Neighbours are counted within 1.32 times the cation's usual distance to its three nearest anions, and their means are over the cations. The mean bond length averages each kind of bond's median. The formation energy is from the elements' crystals and molecules, whose runs had their own cutoff and k-meshes, with no correction. The electrons' responses are plain r²SCAN's. ε∞ is from our DFT code, by perturbation theory on a 3×3×3 mesh, with the cells as VASP had relaxed them. The ions' part of κ is VASP's, with Born charges from a finite field at one k-point. The spectrum is VASP's, of independent electrons on a 3×3×3 mesh, with the empty bands raised by HSE06's shift. Tauc's line is fitted where α is 30,000 to 200,000 per cm, and no gap is given where it ends well below the cells' lowest transitions. The index is at 633 nm, from our DFT code's ε∞, with that spectrum's dispersion.", "check_against_measurements": {"summary": "Against measurements on dense films and bulk glasses of oxides and oxynitrides, this method's mean error, and its root-mean-square error in a change, were: density 1% low and 5% (45 cases); Young's modulus 18% low and 21% (29 cases); index 1% high and 3% (34 cases); dielectric constant κ 3% low and 37% (76 cases); Tauc gap 13% low and 23% (31 cases, and 1 with no value). Over amorphous materials of all sorts, they were 1% high and 2% for 50 bond lengths, and 1% high and 13% for 53 coordination numbers. No formation energy or thermal conductivity was compared. Those cases had ε∞ from VASP's finite field at one k-point, so the index and κ with our DFT code's ε∞ haven't been compared with measurements.", "properties": {"density": {"bar": "met", "least_change_taken_as_resolved": "12%"}, "Young's modulus": {"bar": "missed, with an error in a change of 21% (23% among films), against a bar of 11% and 64% for predicting no change", "least_change_taken_as_resolved": "26%"}, "refractive index": {"bar": "missed, with an error in a change of 4.1% among films, against a bar of 3.5% and 19% for predicting no change", "least_change_taken_as_resolved": "7%"}, "dielectric constant κ": {"bar": "missed, with an error in a change of 37% (45% among films), against a bar of 15% and 90% for predicting no change", "least_change_taken_as_resolved": "57%"}, "mean bond length": {"bar": "missed, with an error in a change of 2.7% among films, against a bar of 2% and 22% for predicting no change", "least_change_taken_as_resolved": "4%"}, "mean coordination number": {"bar": "missed, with an error in a change of 13% (15% among films), against a bar of 10% and 69% for predicting no change", "least_change_taken_as_resolved": "17%"}}}, "atoms_in_the_cell": {"In": 24, "O": 64, "Sn": 14}, "density_g_per_cm3": 6.736, "youngs_modulus_gpa": 110.708, "mean_coordination": 5.632, "mean_bond_length_angstrom": 2.12, "formation_energy_ev_per_atom": -1.784, "static_dielectric_constant": 17.356, "refractive_index": 2.157, "bulk_modulus_gpa": 106.12, "shear_modulus_gpa": 41.741, "electronic_dielectric_constant": 4.381, "hse06_gap_between_levels_at_gamma_ev": 2.159, "failures": [], "structure_from_the_learned_potential": {"cubic_cell_side_angstrom": 11.056, "positions_angstrom": {"In": [[2.342, 8.533, 4.986], [6.806, 7.474, 2.372], [4.399, 5.586, 3.49], [4.706, 2.164, 2.798], [6.4, 8.998, 10.599], [5.262, 3.244, 6.301], [2.771, 9.298, 8.499], [7.277, 4.462, 0.709], [1.501, 5.684, 9.517], [2.069, 3.9, 1.553], [0.85, 10.492, 3.056], [2.018, 2.8, 7.853], [9.645, 7.012, 10.521], [7.654, 9.141, 7.258], [9.404, 5.635, 7.77], [10.387, 2.756, 10.307], [2.166, 1.821, 4.694], [9.89, 5.001, 2.587], [10.37, 10.638, 9.4], [4.845, 10.909, 5.368], [2.499, 0.731, 10.869], [4.211, 6.595, 0.234], [4.617, 3.173, 10.49], [7.84, 2.493, 8.441]], "O": [[8.349, 7.617, 5.983], [5.663, 7.083, 6.978], [3.372, 3.73, 3.251], [0.384, 7.291, 5.147], [5.792, 5.74, 1.614], [10.162, 9.057, 10.743], [6.929, 10.484, 5.738], [3.217, 4.759, 10.87], [6.062, 2.946, 1.422], [1.961, 5.154, 7.28], [3.86, 10.316, 9.975], [5.099, 8.566, 1.264], [1.01, 3.489, 5.032], [0.797, 5.442, 3.145], [8.096, 7.06, 8.818], [10.291, 10.956, 1.807], [4.085, 10.644, 7.249], [1.661, 10.701, 5.204], [10.26, 4.891, 6.065], [3.345, 2.42, 6.298], [4.708, 4.769, 7.852], [0.553, 0.971, 10.401], [9.441, 10.186, 7.47], [7.715, 10.471, 0.406], [10.823, 6.626, 8.842], [5.448, 0.32, 1.918], [8.299, 2.488, 6.301], [1.926, 8.677, 3.0], [5.777, 7.115, 4.093], [0.653, 6.381, 0.32], [2.405, 10.489, 1.424], [7.45, 5.028, 7.043], [5.628, 7.16, 9.951], [9.855, 0.97, 4.95], [9.483, 3.315, 3.707], [0.837, 1.515, 3.092], [9.136, 1.26, 9.411], [0.03, 3.382, 1.287], [8.688, 2.471, 0.823], [3.602, 0.667, 3.743], [8.493, 6.196, 3.789], [10.378, 7.875, 2.35], [9.104, 4.005, 9.098], [6.038, 1.468, 10.274], [2.823, 8.124, 6.858], [10.482, 9.643, 4.631], [4.25, 9.261, 4.206], [3.494, 1.882, 9.182], [6.489, 9.965, 8.772], [0.95, 10.191, 8.071], [3.038, 7.129, 9.224], [0.346, 1.733, 6.924], [5.754, 4.612, 4.86], [3.042, 6.213, 5.085], [6.041, 1.881, 7.652], [9.033, 5.434, 0.791], [8.048, 1.068, 2.909], [1.027, 3.66, 9.43], [3.34, 2.274, 0.95], [6.37, 4.305, 9.895], [5.846, 1.739, 4.736], [8.135, 8.954, 3.155], [3.08, 6.411, 1.977], [7.91, 7.878, 0.607]], "Sn": [[6.385, 5.91, 8.586], [1.112, 5.444, 5.365], [9.574, 7.924, 4.33], [10.192, 2.899, 5.65], [7.065, 1.176, 1.003], [5.076, 0.463, 8.75], [1.19, 7.112, 2.051], [3.656, 6.361, 7.175], [9.984, 1.842, 2.399], [7.782, 1.035, 4.912], [4.071, 9.98, 2.345], [10.994, 10.761, 6.311], [6.935, 6.183, 5.419], [9.118, 9.394, 1.412]]}}, "structure_relaxed_by_dft": {"cubic_cell_side_angstrom": 11.029, "positions_angstrom": {"In": [[2.308, 8.515, 4.988], [6.787, 7.462, 2.377], [4.391, 5.562, 3.477], [4.707, 2.145, 2.799], [6.382, 8.974, 10.568], [5.252, 3.223, 6.277], [2.761, 9.268, 8.495], [7.258, 4.457, 0.717], [1.497, 5.671, 9.495], [2.05, 3.821, 1.566], [0.87, 10.493, 3.042], [2.007, 2.782, 7.843], [9.629, 7.009, 10.485], [7.632, 9.08, 7.257], [9.387, 5.702, 7.71], [10.348, 2.786, 10.276], [2.175, 1.831, 4.67], [9.87, 5.002, 2.567], [10.308, 10.645, 9.382], [4.821, 10.847, 5.354], [2.476, 0.717, 10.824], [4.189, 6.585, 0.237], [4.601, 3.162, 10.473], [7.807, 2.57, 8.418]], "O": [[8.361, 7.56, 5.986], [5.658, 7.051, 6.95], [3.352, 3.702, 3.261], [0.388, 7.259, 5.15], [5.772, 5.72, 1.616], [10.15, 9.049, 10.72], [6.913, 10.416, 5.717], [3.204, 4.736, 10.881], [6.039, 2.942, 1.417], [1.952, 5.142, 7.265], [3.866, 10.278, 9.962], [5.094, 8.539, 1.253], [0.99, 3.463, 5.017], [0.811, 5.424, 3.138], [8.064, 7.101, 8.776], [10.264, 10.93, 1.819], [4.064, 10.625, 7.237], [1.664, 10.703, 5.202], [10.227, 4.886, 6.036], [3.33, 2.438, 6.282], [4.692, 4.748, 7.847], [0.527, 0.99, 10.387], [9.401, 10.164, 7.454], [7.713, 10.446, 0.389], [10.818, 6.652, 8.801], [5.46, 0.295, 1.932], [8.25, 2.478, 6.268], [1.888, 8.66, 3.007], [5.76, 7.098, 4.101], [0.653, 6.402, 0.302], [2.394, 10.427, 1.391], [7.437, 4.996, 7.029], [5.622, 7.122, 9.934], [9.838, 0.965, 4.926], [9.455, 3.319, 3.695], [0.859, 1.548, 3.042], [9.085, 1.303, 9.372], [0.014, 3.395, 1.278], [8.66, 2.482, 0.817], [3.58, 0.644, 3.714], [8.457, 6.176, 3.768], [10.34, 7.821, 2.345], [9.121, 4.062, 9.046], [6.006, 1.456, 10.261], [2.851, 8.116, 6.844], [10.481, 9.61, 4.641], [4.228, 9.209, 4.188], [3.48, 1.87, 9.161], [6.465, 9.934, 8.743], [0.943, 10.167, 8.069], [3.037, 7.114, 9.219], [0.315, 1.738, 6.936], [5.761, 4.569, 4.822], [3.044, 6.179, 5.077], [6.026, 1.881, 7.64], [9.022, 5.416, 0.759], [8.027, 1.068, 2.898], [1.043, 3.65, 9.429], [3.338, 2.233, 0.957], [6.389, 4.263, 9.85], [5.824, 1.706, 4.722], [8.121, 8.945, 3.163], [3.096, 6.449, 1.997], [7.891, 7.852, 0.607]], "Sn": [[6.374, 5.891, 8.565], [1.117, 5.411, 5.347], [9.559, 7.903, 4.326], [10.144, 2.895, 5.639], [7.052, 1.172, 0.993], [5.068, 0.461, 8.732], [1.196, 7.093, 2.043], [3.651, 6.341, 7.158], [9.957, 1.846, 2.389], [7.757, 1.002, 4.897], [4.061, 9.945, 2.333], [10.967, 10.746, 6.312], [6.933, 6.14, 5.39], [9.1, 9.369, 1.414]]}}, "run_times": ["r²SCAN response to a field in our DFT code, 4 runs (102 atoms): 29 to 33 s each on one H100."]}